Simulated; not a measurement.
{"step": "Al–Sn + NH₃ → Al–NH₂ + H–Sn", "site": "one of the stack's own Al–Sn bonds", "place": "0.7 Å into the SnO from interface 1, SnO(001) under amorphous Al₂O₃", "stack": "amorphous Al₂O₃ on SnO(001)", "series": ["the reactions of one bond (at Sn42–Al124, one of the stack's own Al–Sn bonds) in a stack of amorphous Al₂O₃ on SnO(001), by the reagent"], "model": "The clean cell has 221 atoms and is 10.7 × 10.7 Å in the plane. It repeats 15 Å of SnO and 13 Å of amorphous Al₂O₃, with no vacuum. The periodic stack has 15 Å of SnO(001), at its own lattice, and 13 Å of amorphous Al₂O₃, with two abrupt interfaces and no hydrogen. The glass was melted and quenched between the crystal's faces, with springs to keep the crystal whole, on the learned potential NEP89, and then annealed on the learned potential PET-MAD, while a restraint kept the layers from polarising along the normal. This one was chosen from 8 that r²SCAN+rVV10 relaxed, by their energies, gaps, built-in fields and odd coordinations. r²SCAN+rVV10 aged it by keeping whichever of 350 local disturbances lowered it, and relaxed its atoms and its period. Every Sn keeps its four O neighbours, and the outer ones' lone pairs face the glass. Three of those bond to Al, at 2.65 to 2.96 Å, and no other bond crosses. The disorder of so small a cell leaves a built-in field of about 0.2 V/nm in the SnO, in r²SCAN+rVV10. It is one model of many possible local structures.", "method": "Plane-wave PAW DFT in our DFT code, with waves that fade out about a cutoff of 510 eV and end at 561, the one k-point (¼, ¼, ¼) and 0.01 eV of Gaussian smearing. A model of springs sketched routes for this step, with its possible partners and the sides from which they meet. PET-MAD and another learned potential followed those, and proposed 2 routes. The meta-GGA r²SCAN took a single point at each one's top, and relaxed the ends of each, with all atoms free in a fixed lattice. It ran a climbing-image nudged elastic band of five inner images on 1 of them. The screened hybrid HSE06 then relaxed that route's ends and band again. The values in the double range-separated hybrid HISS are single points on HSE06's structures. The values in the GGA RPBE are single points on r²SCAN's structures. In this stack r²SCAN has rVV10 and HSE06 has D3(BJ), and the others have no dispersion. The periodic images of each stage's fitted dipole are removed by this study's own model of layered dielectrics. Every functional's start, top and end were solved with a search for lower electronic states. This is one step at one site of one model, and another mechanism can be lower. The energies have no vibrations, tunnelling or temperature.", "known_errors": "Against 10 measured activation energies of H₂'s reaction with dangling bonds and of the H's loss, with zero-point terms, HSE06 was 0.35 eV off on average (16% of their size). That missed our marks, but beat predicting no change between like cases. The others' mean misses were: HISS 0.36 eV (17%), r²SCAN 0.39 eV (18%). At the Si and Ge of a channel, its barriers counted from H₂ in the gas were on average 0.33 eV too low (21%), and its energies to free an H atom 0.48 eV too high (18%). Some of the measured barriers count from H₂ dissolved in the oxide, which could move that first error by 0.1 eV (6%) either way. Those are all in Si, SiGe, SiC or SiO₂, and no other material's, passivant's or step's energy was checked. In 162 cases drawn at random, a wider search from another seed found a top over 0.1 eV lower in r²SCAN for 11, by up to 1.05 eV (65% of its barrier). In 124 cases, VASP's r²SCAN barrier on the same structures differed by 0.01 eV on average (0.9%).", "notes": ["In HSE06 and r²SCAN an atom over 5 Å away moves by over 0.4 Å between the ends, so the energies may include a change in the stack itself."], "conventions": "The reaction energy is the end's less the start's. Each is this route's own local minimum, with the reactants or the products side by side, and their lowest form can lie well under it. Atoms keep their numbers in the clean stack, but for added ones and the site's own H, which follow those, and z runs across the layers. Each near atom is given in one periodic image, so a bond may cross the cell's edge. An IAO charge is an atom's charge in our DFT code's intrinsic atomic orbitals.", "bonds_in_HSE06": {"broken": ["Sn42–Al124", "N222–H225"], "formed": ["Sn42–N222", "Sn42–H225", "Al124–N222"]}, "barrier_eV": {"HSE06": 2.73, "HISS": 3.01, "r²SCAN": 2.82, "RPBE": 3.25}, "reverse_barrier_eV": {"HSE06": 1.61, "HISS": 1.78, "r²SCAN": 1.63, "RPBE": 1.57}, "reaction_energy_eV": {"HSE06": 1.12, "HISS": 1.23, "r²SCAN": 1.19, "RPBE": 1.68}, "eV over the neutral site alone and NH₃ in the gas": {"start": {"HSE06": -0.57, "HISS": -0.14, "r²SCAN": -0.56, "RPBE": 0.4}, "top": {"HSE06": 2.16, "HISS": 2.86, "r²SCAN": 2.27, "RPBE": 3.66}, "end": {"HSE06": 0.55, "HISS": 1.08, "r²SCAN": 0.63, "RPBE": 2.08}}, "agreement_of_the_functionals": {"spread_of_the_barrier": "0.52 eV, or 19% of HSE06's barrier", "all_give_the_reaction_energy_one_sign": true}, "paths": {"HSE06": {"distance_along_it_angstrom": [0.0, 3.23, 6.22, 8.46, 11.04, 13.69, 16.62], "uncorrected_energy_eV": [0.0, 0.21, 0.55, 0.6, 0.64, 2.73, 1.11], "lengths_angstrom": {"Sn42–Al124": [2.68, 2.71, 2.77, 2.73, 2.91, 3.66, 3.3], "Sn42–N222": [4.26, 3.37, 3.01, 3.02, 3.02, 2.93, 2.18], "Sn42–H225": [4.89, 4.23, 2.72, 3.56, 2.75, 1.74, 1.76], "Al124–N222": [4.18, 3.44, 2.18, 2.32, 2.1, 1.88, 1.9], "N222–H225": [1.01, 1.01, 1.01, 1.01, 1.02, 1.63, 2.51]}}, "r²SCAN": {"distance_along_it_angstrom": [0.0, 1.81, 6.19, 8.73, 12.44, 14.76, 17.84], "uncorrected_energy_eV": [0.0, 0.06, 0.64, 0.61, 2.82, 1.24, 1.19], "lengths_angstrom": {"Sn42–Al124": [2.66, 2.68, 2.74, 2.72, 3.44, 3.26, 3.08], "Sn42–N222": [4.2, 4.0, 2.97, 3.02, 2.9, 2.19, 2.16], "Sn42–H225": [4.86, 4.93, 2.78, 3.74, 1.76, 1.76, 1.8], "Al124–N222": [4.17, 3.96, 2.18, 2.27, 1.89, 1.89, 1.94], "N222–H225": [1.02, 1.02, 1.02, 1.02, 1.63, 2.57, 2.45]}}}, "hydrogen's_vibrations_in_r²SCAN": {"moving_atoms_with_all_others_held": ["H225"], "harmonic_modes_per_cm": {"start": [883, 1185, 3386], "top": ["795i", 845, 1628], "end": [604, 1036, 1655]}, "zero_point_energy_to_add_eV": {"barrier": {"H": -0.185, "D": -0.131}, "reverse_barrier": {"H": -0.051, "D": -0.036}, "reaction_energy": {"H": -0.134, "D": -0.095}}}, "rates": {"about": "Estimates as (kT/h) exp(−barrier/kT), with any zero-point term above, and with no entropy or tunnelling. They are for atoms that already lie as at that end, so the supply of a reactant isn't in them. A barrier under 0.15 eV has none, nor has a path with no top between its ends, or an end that is held or that lies over a dip. The isotope ratio is from the harmonic partition functions of the modes above. An error of 0.1 eV is a factor of 18 at 125 °C, and of 6 at 400 °C.", "forward at 125 °C": {"log10_per_second": {"HSE06": -19.3, "HISS": -22.8, "r²SCAN": -20.4, "RPBE": -25.9}, "spread_in_decades": 6.6, "rate_over_that_with_D_for_every_moving_H": 4.9}, "forward at 400 °C": {"log10_per_second": {"HSE06": -5.9, "HISS": -8.0, "r²SCAN": -6.6, "RPBE": -9.8}, "spread_in_decades": 3.9, "rate_over_that_with_D_for_every_moving_H": 2.6}, "reverse at 125 °C": {"log10_per_second": {"HSE06": -6.8, "HISS": -9.0, "r²SCAN": -7.1, "RPBE": -6.3}, "spread_in_decades": 2.7, "rate_over_that_with_D_for_every_moving_H": 1.7}, "reverse at 400 °C": {"log10_per_second": {"HSE06": 1.5, "HISS": 0.2, "r²SCAN": 1.3, "RPBE": 1.8}, "spread_in_decades": 1.6, "rate_over_that_with_D_for_every_moving_H": 1.5}}, "electrons_in_HSE06": {"gap of SnO, eV": 0.24, "start": {"iao_charges": {"N222": -0.81, "H223": 0.32, "H224": 0.29, "H225": 0.29, "Sn42": 1.16, "Al124": 1.03}}, "top": {"iao_charges": {"N222": -0.92, "H223": 0.26, "H224": 0.3, "H225": 0.04, "Sn42": 1.25, "Al124": 1.28}, "localised orbitals over the valence edge of SnO": [{"eV": -1.78, "spin": "both", "filling": 1.0, "largest_shares": {"N222": 0.11, "Sn45": 0.05, "H225": 0.04, "Sn42": 0.03}}]}, "end": {"iao_charges": {"N222": -0.88, "H223": 0.29, "H224": 0.3, "H225": -0.2, "Sn42": 1.46, "Al124": 1.29}}}, "ends_in_HSE06": {"start": [{"atom": "N222", "bonds_angstrom": {"H224": 1.012, "H225": 1.013, "H223": 1.022}, "bond_angles_degrees": [105.6, 106.6, 107.4]}, {"atom": "H223", "bonds_angstrom": {"N222": 1.022}}, {"atom": "H224", "bonds_angstrom": {"N222": 1.012}}, {"atom": "H225", "bonds_angstrom": {"N222": 1.013}}, {"atom": "Sn42", "bonds_angstrom": {"O82": 2.071, "O94": 2.083, "O71": 2.114, "O81": 2.129, "Al124": 2.678}}, {"atom": "Al124", "bonds_angstrom": {"O199": 1.857, "O166": 1.861, "O215": 1.906, "O217": 1.97, "Sn42": 2.678}}], "end": [{"atom": "N222", "bonds_angstrom": {"H223": 1.016, "H224": 1.017, "Al124": 1.896, "Sn42": 2.177}, "bond_angles_degrees": [105.6, 105.7, 107.4, 107.9, 110.2, 119.2]}, {"atom": "H223", "bonds_angstrom": {"N222": 1.016}}, {"atom": "H224", "bonds_angstrom": {"N222": 1.017}}, {"atom": "H225", "bonds_angstrom": {"Sn42": 1.756}}, {"atom": "Sn42", "bonds_angstrom": {"H225": 1.756, "O71": 2.062, "O94": 2.081, "O81": 2.097, "O82": 2.139, "N222": 2.177}}, {"atom": "Al124", "bonds_angstrom": {"O166": 1.86, "O199": 1.882, "N222": 1.896, "O215": 1.906, "O217": 1.968}}]}, "near_atoms_in_HSE06_angstrom": {"start": {"H225": [-4.17, -0.44, 1.75], "N222": [-3.72, -1.22, 1.29], "Sn42": [-0.19, -0.83, -1.07], "H223": [-4.04, -2.06, 1.77], "Al124": [0.46, -1.39, 1.46], "H224": [-2.73, -1.15, 1.49], "O215": [0.89, 0.29, 2.25], "O71": [-1.66, 0.47, -1.87], "O94": [-1.45, -2.17, -2.04], "O199": [2.29, -1.65, 1.64], "O82": [0.97, 0.57, -2.07], "O81": [1.23, -2.1, -2.02], "Sn45": [-2.99, 1.86, -0.79], "Al136": [2.67, -0.19, 2.53], "Al114": [-0.06, 1.39, 3.23], "Sn48": [2.39, 1.91, -0.88], "O166": [-0.98, -1.84, 2.54], "O217": [0.53, -3.34, 1.24], "O201": [-1.62, 0.64, 3.56], "O179": [3.91, 0.87, 2.03], "Sn35": [-0.31, 1.93, -3.16], "Sn43": [-2.76, -3.56, -0.82], "Al134": [2.16, -3.37, 2.11], "Sn40": [2.51, -0.79, -3.24], "Al138": [-1.56, -1.04, 4.01], "O90": [3.66, 0.56, -2.02], "Al143": [-0.38, -3.51, 2.73], "O219": [1.1, -3.19, 3.66], "Sn46": [5.1, -0.89, -0.78], "O216": [-4.27, 1.5, 3.58], "Al121": [-4.39, 0.02, 4.61], "O160": [5.2, -1.21, 4.1], "O200": [-4.06, -3.79, 3.27], "Al119": [-4.17, -2.73, 4.66]}, "top, those over 0.1 Å from the start": {"H225": [0.0, 0.0, 0.0], "N222": [-1.27, -0.74, 0.7], "Sn42": [0.39, -0.28, -1.67], "H223": [-1.65, -1.15, -0.14], "Al124": [0.04, -1.62, 1.72], "H224": [-2.06, -0.58, 1.32], "O215": [0.64, 0.04, 2.5], "O71": [-1.08, 0.98, -2.46], "O94": [-1.0, -1.7, -2.3], "O199": [1.94, -1.88, 1.78], "O82": [1.63, 1.04, -2.63], "O81": [1.7, -1.67, -2.42], "Sn45": [-2.51, 2.17, -1.19], "Al136": [2.38, -0.45, 2.68], "Al114": [-0.32, 1.13, 3.44], "Sn48": [2.77, 2.24, -1.19], "O166": [-1.26, -2.19, 2.91], "O217": [0.23, -3.57, 1.44], "O201": [-1.86, 0.36, 3.8], "O179": [3.61, 0.63, 2.18], "Sn35": [0.09, 2.44, -3.59], "Sn43": [-2.61, -3.33, -1.12], "Al134": [1.85, -3.58, 2.3], "Sn40": [3.11, -0.45, -3.54], "Al138": [-1.8, -1.31, 4.3], "O90": [4.26, 0.8, -2.16], "Al143": [-0.63, -3.81, 2.98], "O219": [0.88, -3.47, 3.88], "Sn46": [5.64, -0.56, -1.1], "O216": [-4.52, 1.26, 3.72], "Al121": [-4.63, -0.22, 4.75], "O160": [4.95, -1.45, 4.25], "O200": [-4.38, -4.12, 3.49], "Al119": [-4.42, -2.99, 4.81]}, "end, those over 0.1 Å from the start": {"H225": [1.42, -0.18, -0.22], "N222": [-0.93, -0.85, 0.38], "Sn42": [0.2, -0.49, -1.45], "H223": [-1.78, -1.41, 0.33], "Al124": [0.26, -1.55, 1.67], "H224": [-1.22, 0.06, 0.74], "O215": [0.75, 0.12, 2.43], "O71": [-1.19, 0.84, -2.17], "O94": [-1.13, -1.85, -2.29], "O199": [2.11, -1.82, 1.8], "O82": [1.42, 0.87, -2.56], "O81": [1.5, -1.86, -2.36], "Sn45": [-2.73, 2.14, -1.09], "Al136": [2.52, -0.36, 2.66], "Al114": [-0.19, 1.21, 3.41], "Sn48": [2.6, 2.11, -1.11], "O166": [-1.14, -2.08, 2.79], "O217": [0.38, -3.5, 1.39], "O201": [-1.75, 0.45, 3.73], "O179": [3.73, 0.72, 2.14], "Sn35": [-0.07, 2.23, -3.47], "Sn43": [-2.68, -3.33, -1.13], "Al134": [1.99, -3.53, 2.28], "Sn40": [2.88, -0.55, -3.46], "Al138": [-1.7, -1.24, 4.2], "O90": [4.09, 0.73, -2.12], "Al143": [-0.52, -3.72, 2.9], "O219": [0.97, -3.39, 3.83], "Sn46": [5.47, -0.62, -1.05], "O216": [-4.4, 1.33, 3.69], "Al121": [-4.53, -0.16, 4.71], "O160": [5.05, -1.38, 4.21], "O200": [-4.27, -4.04, 3.43], "Al119": [-4.32, -2.92, 4.76]}}, "run_times": ["r²SCAN relaxation in our DFT code (221 atoms): 80 s on 16 vCPUs (AMD EPYC).", "r²SCAN single point with a search for lower states in our DFT code (221 atoms): 106 s on 16 vCPUs (AMD EPYC).", "sketches of the reaction's routes from a model of springs: 4 s on 2 vCPUs (AMD EPYC).", "searches for saddles and their ends with a learned potential, and not DFT (225 atoms): 57 s on one shared H100.", "r²SCAN single point in our DFT code, 2 runs (225 atoms): 40 to 109 s each on 16 vCPUs (AMD EPYC, Intel Xeon).", "r²SCAN relaxation of a reaction's end in our DFT code, 4 runs (225 atoms): 139 to 245 s each on 16 vCPUs (AMD EPYC, Intel Xeon).", "search of the reaction's routes with the learned potential PET-MAD (225 atoms): 908 s on 16 vCPUs (Intel Xeon).", "r²SCAN elastic band in our DFT code (225 atoms): 3,807 s on 16 vCPUs (Intel Xeon).", "r²SCAN single point with a search for lower states in our DFT code, 3 runs (225 atoms): 12 to 14 s each on one H100.", "HSE06 relaxation in our DFT code (221 atoms): 338 s on 16 vCPUs (AMD EPYC).", "HSE06 single point with a search for lower states in our DFT code (221 atoms): 36 s on one H200.", "HSE06 relaxation of a reaction's end in our DFT code, 2 runs (225 atoms): 21 to 25 s each on one H100.", "HSE06 elastic band in our DFT code (225 atoms): 134 s on one H100.", "HSE06 single point with a search for lower states in our DFT code, 3 runs (225 atoms): 36 to 41 s each on one H100.", "HISS single point with a search for lower states in our DFT code, 3 runs (225 atoms): 51 to 56 s each on one H100.", "HISS single point with a search for lower states in our DFT code (221 atoms): 60 s on one H200.", "RPBE single point with a search for lower states in our DFT code, 3 runs (225 atoms): 10 to 11 s each on one H100.", "RPBE single point with a search for lower states in our DFT code (221 atoms): 91 s on 16 vCPUs (AMD EPYC).", "r²SCAN displacements of hydrogen in our DFT code, 3 runs (225 atoms): 236 to 267 s each on 16 vCPUs (AMD EPYC 9755, Intel Xeon 6975P-C)."]}